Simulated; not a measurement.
{"formula": "Sc2MgSn2", "space_group": "P4/mbm", "property": "optical response and colour of a metal", "method": {"name": "r²SCAN", "program": "dft", "known_error": "In our tests on 21 metals, its reflectance near 633 nm missed the measured one by 4 percentage points in the median, but by 19 to 28 in copper, TiN and AuAl₂, and in an earlier test by 38 in VN."}, "notes": ["The spectrum is that of independent particles, without local fields or spin–orbit coupling. The free electrons' damping isn't calculated, but taken as 0.1 eV. The transitions between bands are smeared by 0.1 eV, and their lifetimes, which would smooth peaks and dips, are left out.", "A reflectance is a flat surface's at normal incidence, and the colour is that of its mirror reflection in daylight. They and ε are means over polarisations. The film is free-standing and has that mean ε, and the sunlight is AM1.5G. The sphere is far smaller than the wavelength, and a value for a range is a mean over photon energy. The dip is the lowest clear local minimum from 390 to 750 nm, and its place is only rough.", "The lowest plasmon is taken as the first energy at which ε₁ rises through zero with an ε₂ under 2, or under 5 if that zero is sharp. The strongest peak of energy loss can lie far higher. Over 8 eV ε₁ often grazes zero, so the plasmon can be many eV wide, and another zero could have counted. Its energy hasn't been tested against measurement."], "structure": {"cell": {"a": 7.443, "c": 4.205}, "sites": [["Sc", "4g", 0.1728, 0.6728, 0], ["Mg", "2b", 0, 0, 0.5], ["Sn", "4h", 0.3666, 0.8666, 0.5]], "relaxed_in": "r²SCAN", "starting_structure": "a calculated one from the Alexandria database"}, "values": {"unscreened_plasma_energy_of_free_electrons_eV": 2.72, "least_unscreened_plasma_energy_over_polarisations_eV": 2.59, "polarisation_of_plasmon_and_onset": "along c", "lowest_plasmon_eV": 13.99, "interband_onset_eV": null, "reflectance_percent": {"450 nm": 48, "550 nm": 52, "633 nm": 51, "650 nm": 51}, "permittivity_at_633_nm": {"ε1": 1.0, "ε2": 21}, "dip_in_reflectance": {"wavelength_nm": 480, "reflectance_percent": 44}, "interband_ε2": {"0.5 eV": 41, "0.75 eV": 29, "1 eV": 20, "1.25 eV": 19, "1.5 eV": 26, "2 eV": 20, "3 eV": 14, "5 eV": 9.3}, "colour_CIELAB": {"L*": 76, "a*": 0, "b*": 5, "C*": 5}, "sunlight_absorbed_by_an_opaque_piece_percent": 49, "daylight_through_a_10_nm_film_percent": 29, "width_of_hyperbolic_range_eV": 0.0, "absorption_of_a_small_sphere_in_water_um2_per_um3": {"400 to 700 nm": 14, "700 to 1350 nm": 5.0}, "mean_interband_ε2_from_800_to_2500_nm": 25}, "ground_state": {"method": "r²SCAN", "program": "dft", "energy_above_hull_meV_per_atom": 49, "magnetic_order": "none"}, "notes_on_the_results": {"notes": ["The free electrons' plasma energy is 2.72 eV (2.6 across c and 3.0 along c). The plasmon is given for light polarised along c, where the crystal conducts best. That polarisation's ε₁ first rises through zero at 0.68 eV, but with an ε₂ of 21 that is too damped to count as a plasmon. The lowest zero that is sharp, or has little loss, is the plasmon at 13.99 eV.", "Up to 8 eV, the mean ε₂ of the transitions between bands has a local peak of 27 at 1.6 eV. For light polarised along c, the ε₂ of the transitions between bands is already over 1 at 0.3 eV, the lowest energy that is looked at, so no onset is given. A clear window, in which it stays under 1 just above the plasmon, is looked for only where the plasmon lies under 5 eV.", "At 633 nm, by axis, ε is −1.9 + 27i across c and 6.7 + 8.2i along c. Depending on the polarisation, it reflects 60% across c and 33% along c, a contrast of 27 points.", "The absorption of a small sphere of it in water has no strong, clear peak between 0.5 and 5 eV, but rises to 58 μm² per μm³ by 5 eV. The sphere's plasmon needs ε₁ near −3.5 and a small ε₂.", "From 1.91 eV to 2.49 eV, ε₁ is negative for one polarisation and positive for another, and that is the widest of several such stretches. But to count as hyperbolic it has to be larger in size than ε₂ in both, and no such range is 0.05 eV wide. Within that stretch it comes nearest at 2.28 eV, where ε is −5.5 + 15i across c and 13 + 11i along c."]}, "run_times": {"this_property": ["r²SCAN single point with independent-particle optics (10 atoms, 250 k-points, 147 bands, k·p interpolation between the k-points): 92 s on 4 vCPUs (AMD EPYC)."]}}